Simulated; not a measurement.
{"formula": "Si2Se3S", "space_group": "Cm", "property": "point defect", "of": {"defect": "S vacancy"}, "method": {"name": "r²SCAN+rVV10 supercell at one k-point, searched from several starting structures in PBEsol, corrected for its size, and set against HSE06's band edges", "program": "VASP 6.6.1, with our DFT code for the band edges and the permittivity, and pydefect 0.10.1 for the correction", "known_error": "Seven anion vacancies' levels were 0.6 eV from measured ones on average; formation energies were 0.5 eV off for Schottky and Frenkel pairs, nearly all in halides, and a like calculation of neutral oxygen vacancies was 0.8 eV off."}, "notes": ["Charges from +2 to −2 were calculated, in a supercell of 48 atoms whose images lie 11.5 Å apart. There, at one mean-value k-point, away from Γ, VASP relaxed twelve defect structures with PBEsol, and then, with r²SCAN+rVV10, the best at each charge that the defect held. A relaxation stops, often at its first step in the second functional, once it is predicted to gain under 4 meV more in the first or 8 meV in the second, and that gain is counted. One that runs out of steps may have up to 50 meV left. The size correction (after Kumagai and Oba) uses a static permittivity of 4.0 to 8.8 by axis.", "The remaining notes are on the crystal's structure and ground state.", "The gap in r²SCAN+rVV10 is typically 20 to 30% too narrow, by our tests."], "structure": {"cell": {"a": 11.293, "b": 5.759, "c": 5.856, "beta": 121.02}, "sites": [["Si", "4b", 0, 0.2467, 0], ["Se", "2a", 0.1249, 0, 0.3472], ["Se", "2a", 0.3727, 0, 0.0863], ["Se", "2a", 0.6225, 0, 0.9012], ["S", "2a", 0.8865, 0, 0.6876]], "relaxed_in": "r²SCAN+rVV10", "starting_structure": "a calculated one from the Open Quantum Materials Database"}, "values": {"host_band_gap_eV": 2.89, "stable_charges": [0, -1], "transition_levels": [{"charges": "0/-1", "above_valence_band_eV": 2.66, "below_conduction_band_eV": 0.23}], "formation_energy_with_fermi_level_at_valence_band_top_eV": {"0": 1.46, "-1": 4.12, "-2": 7.46}, "formation_energy_with_fermi_level_in_mid_gap_eV": 1.46, "growth_for_these_energies": {"favours_the_defect": "most", "chemical_potentials_from_elements_at_0_K_eV": {"S": -1.13}, "in_equilibrium_with": ["the phases into which the crystal would decompose, in its place", "elemental Si", "solid SiS₂ from the Materials Project"]}, "opposite_growth": {"chemical_potentials_from_elements_at_0_K_eV": {"S": -0.37}, "in_equilibrium_with": ["the phases into which the crystal would decompose, in its place", "elemental Se", "solid SiS₂ from the Materials Project", "solid SiSe₂ (structure by analogy)"], "adds_to_formation_energy_eV": 0.76}, "unpaired_electrons": {"0": 0, "-1": 1}, "capture_of_a_carrier": {"charge_before": -1, "captures": "hole", "zero_phonon_line_eV": 2.66, "relaxation_energy_eV": 0.51, "mean_phonon_energy_meV": 24, "huang_rhys_factor": 21.3, "classical_barrier_to_nonradiative_capture_eV": 2.26, "emission_peak_if_radiative_eV": 2.15, "emission_width_at_300_K_eV": 0.4}}, "ground_state": {"method": "r²SCAN+rVV10", "program": "our DFT code", "energy_above_hull_meV_per_atom": 17, "magnetic_order": "none"}, "notes_on_the_results": {"notes": ["Aligned by the mean electrostatic potential, HSE06's valence-band top lies 0.36 eV below r²SCAN+rVV10's, and its conduction-band bottom 0.28 eV above r²SCAN+rVV10's, whose gap is 2.25 eV with the supercell's settings. Unless it is said below, a deep level stays put while those edges move, so its depth changes by that edge's shift.", "At a charge of 0, its 2 nearest Si (at first 2.14 Å away) move about 0.05 Å inwards. At a charge of −1, with one unpaired electron and 74% of the atoms' spin on two Si and two Se, its 2 nearest Si (at first 2.14 Å away) move about 0.15 Å inwards.", "These energies put the crystal 17 meV per atom above its competing phases of other formulas, which is within the functional's error, so it is taken as level with them, which narrows the chemical potentials' range or fixes them.", "At a charge of −1 the defect can capture a hole from the valence-band top, which frees 2.66 eV. The atoms then move, by 5.6 amu^½ Å in mass-weighted distance, and give 0.51 eV to phonons, so the emission peaks at 2.15 eV. Of that relaxation, 0.07 eV is the correction for the cell's size, mostly for the ions' polarisation beyond it. The motion and its forces are only those within the cell. By the forces that set off that motion, the phonons' mean energy is 24 meV, and so the Huang–Rhys factor is 21. That makes the band 0.26 eV wide at half its height in the cold, and 0.40 eV at 300 K. The two states' parabolas cross 2.3 eV up, which is the classical barrier to capture without light. Any error in HSE06's gap passes into these energies. Stiff modes rule the phonons' mean energy, so the Huang–Rhys factor is a lower bound. In our tests in GaN, this method's emission peaks were 0.15 to 0.9 eV too low.", "At a charge of −2, where it isn't stable, the last carriers may be the band's own, which only so small a cell holds near the defect. The size correction reaches 1.5 eV, so the energy at a charge of −2 is less sure. The level (0/−1) lies inside r²SCAN's own conduction band, and would leave the gap if it moved with that edge to HSE06's. HSE06 often makes so wide a gap too narrow, by a few tenths of an eV or, in the widest, by over 2 eV, so levels may lie further from one edge or both than is given, and one just inside the true gap may be missed. The edges' error also passes into the formation energies of charged states, and of those with a shallow or localised carrier."]}, "run_times": {"this_property": ["Our DFT code, r²SCAN single point, 2 runs (6 atoms): 9 s (60 k-points) and 13 s (245 k-points) on 4 vCPUs (AMD EPYC).", "Our DFT code, r²SCAN single point with band energies, 3 runs (6 atoms): from 8 s (60 k-points, bands at 15 k-points) to 16 s (60 k-points, bands at 118 k-points) on 4 vCPUs (AMD EPYC), summing to 36 s.", "Our DFT code, HSE06 single point with band energies (6 atoms, 60 k-points, bands at 3 k-points): 42 s on 16 vCPUs (AMD EPYC).", "Our DFT code, r²SCAN DFPT Γ-point phonons, permittivity and Born charges with their ground state (6 atoms, 120 k-points, further k-points of its own for the field's response): 22 s on 16 vCPUs (AMD EPYC).", "pydefect, finite-size charge corrections, 12 runs: 2 to 3 s each on 4 vCPUs (AMD EPYC), summing to 27 s.", "Its runs, timed or not, include those on the perfect crystal, and any on an element, but not those behind its hull of competing phases."]}}